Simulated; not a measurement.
{"formula": "VOF", "space_group": "P2_1/c", "property": "orbital make-up of the electronic states", "method": {"name": "r²SCAN+U (U = 1 eV on V), with Löwdin's projections of the states", "program": "our DFT code", "known_error": "In our tests on eleven compounds of Cr to Ni, VASP's U, which acts on other orbitals than our DFT code's, gave the d states 1 to 9 points more of the valence edge, in one made the lowest empty state another band's, and moved the d states' centre up by up to 0.4 eV and the anion's p down by up to 0.6 in the five where those were compared, while another choice of orbitals often changes a share by 10 to 60% of itself."}, "notes": ["Our DFT code projects the states on free atoms' orbitals, made orthogonal by Löwdin's method, and our own script averages over energy, so counts and shares are approximate.", "A shell's centre is the mean energy of the middle 80% of its filled states, over all its element's atoms, and its marks are the means around their 10% and 90% points. Its count includes its share of the bonds, so a formally empty shell has one too.", "What a shell has below the lowest energy that is counted, as in the 2s bands of N, O and F, is left out, so its count can be short.", "Energies are from the valence-band top, and states are counted down to −12 eV. A shell may have gaps between its marks, so its centre is a mean and needn't be a level. Weight in a distant band can pull a mark far out, and the centre too.", "The U lowers the filled states of the shell that it acts on and raises the empty ones, so these figures depend on its size.", "The shares of the highest filled and the lowest empty state are means over any states that are degenerate with them. Those within 0.3 eV can differ, since a flatter band nearby can outweigh that state.", "The rest of the states lies in shells that aren't named, such as most elements' outer s, or in no orbital, as between the atoms. Most metals' empty p shells aren't projected on, so their neighbours' counts and shares take in part of that weight.", "The remaining notes are on the crystal's structure and ground state.", "In our tests on oxides, the gap in r²SCAN with a U missed measured ones by 0.5 eV on average, and was about as often too wide as too narrow.", "r²SCAN+U can choose the wrong magnetic order, or give one to a crystal that really has none."], "caution": "The crystal's structure or ground state is in some doubt; see the notes after the results.", "values": {"filled_shells": {"V 3d": {"electrons_per_atom": 3.1, "centre_eV": -2.43, "lower_mark_eV": -6.7, "upper_mark_eV": -0.2}, "O 2p": {"electrons_per_atom": 4.9, "centre_eV": -4.39, "lower_mark_eV": -6.2, "upper_mark_eV": -2.7}, "F 2p": {"electrons_per_atom": 5.7, "centre_eV": -6.53, "lower_mark_eV": -7.7, "upper_mark_eV": -4.9}}, "shares_within_0.3_eV_of_the_valence_band_top_percent": {"V 3d": 79, "O 2p": 15, "F 2p": 4, "the rest": 2}, "shares_within_0.3_eV_of_the_conduction_band_bottom_percent": {"V 3d": 90, "O 2p": 7, "F 2p": 2, "the rest": 1}, "shares_of_the_highest_filled_state_percent": {"V 3d": 77, "O 2p": 16, "F 2p": 5, "the rest": 2}, "shares_of_the_lowest_empty_state_percent": {"V 3d": 99, "O 2p": 1}, "other_spins_edge_below_the_valence_band_top_eV": 2.59, "other_spins_edge_above_the_conduction_band_bottom_eV": 1.41, "top_and_bottom_have_opposite_spins": false}, "structure": {"cell": {"a": 5.11, "b": 4.605, "c": 5.588, "beta": 92.47}, "sites": [["V", "4e", 0.2222, 0.0182, 0.3405], ["O", "4e", 0.0806, 0.2214, 0.6184], ["F", "4e", 0.4191, 0.732, 0.1092]], "relaxed_in": "r²SCAN+U (U = 1 eV on V)", "starting_structure": "a calculated one from the Materials Project"}, "ground_state": {"method": "r²SCAN+U", "program": "our DFT code", "energy_above_hull_meV_per_atom": 39, "magnetic_order": "ferromagnetic", "kind_of_order_is_decided_in_this_method": false}, "notes_on_the_results": {"notes": ["The remaining notes are on the crystal's structure and ground state.", "The crystal lies 39 meV per atom above another structure of this formula, one from our own calculations in space group Pmn2_1.", "The magnetic order is undecided, since the lowest states are too close to rank with confidence.", "The gap depends on the order: in r²SCAN+U and on the same k-points, another state, with opposed spins and no net moment, has a gap that is 0.08 eV wider.", "The electrons with a U may settle in several states, and this is the lowest that a search found in this cell."]}, "run_times": {"this_property": ["Our DFT code, r²SCAN+U single point with density of states (12 atoms, 252 k-points, 1,320-point k-mesh for the density of states, spin-polarised): 92 s on 16 vCPUs (Intel Xeon)."]}}